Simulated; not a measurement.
{"material": "amorphous SiO₂/largely crystalline HfO₂ with an oxide layer of 75% Al and 25% La", "family": "dipole layers between amorphous silica and largely crystalline hafnia", "design": {"dopant": "Al", "codopant": "La", "share": 25}, "added_cations_1e14_per_cm2": {"Al": 5.44, "La": 1.81}, "method": "Learned potentials made this structure. NEP89 quenched the two films, and PET-MAD relaxed them, and then, with every mass set to 25 u, melted the middle of the stack at 5000 K, held it at 3200 K for 4.5 ps, cooled it to 1400 K in 9 ps and then to 100 K, and relaxed it. r²SCAN at 500 eV (PAW, Γ point, dipole correction) then relaxed it for up to 12 steps, towards 0.12 eV/Å. Atoms tagged 0 stayed where the potentials put them, and those tagged 2 moved as one body. The undoped stacks' and crystalline oxides' values were calculated beforehand in the DFT code, with the same PAW files. A threshold shift is the vacuum step of a blank, which is the same stack with a layer of HfO₂, less this stack's.", "check_against_measurements": "This method missed its check: for six elements, differences between mean shifts were 0.32 V off, where 0.25 was allowed and predicting no change gives 0.44. That supports a large change's direction, and not its size. The other quantities are unchecked. Measured with Al alone, in other stacks: +40 mV for each 10¹⁴/cm² (Suarez-Segovia et al., IEEE Electron Device Letters), and +0.12 V for 0.56 nm of its oxide (Zheng et al., IEEE Transactions on Electron Devices, 2022).", "limits": "There is no silicon channel, gate metal or fixed charge, and the layer was put at the interface by hand. The potentials have no explicit long-range electrostatics. PET-MAD's energies favour large dipoles more than r²SCAN's do, so it probably exaggerates differences between layers. The slab's free faces can set its gap. The melt's height is fixed by an assumed volume for each oxide, which the added thickness mostly repeats.", "note": "This is one small glass. Its step scatters from glass to glass by 0.6 to 1.2 V, depending on the layer, so only the mean of many is a prediction. A state's shares are as the DFT code divides it among the atoms, and another division would give other shares.", "zero_of_the_shifts": "The blank only adds HfO₂ to HfO₂, which should shift nothing, yet its vacuum step lies 0.26 ± 0.05 V from that of the stack with no layer, for an unknown cause. So the zero of these shifts is unsure by about that much, and those from the blank were mostly more negative than the measured ones. This layer's mean shift is negative from the blank and positive from the stack with no layer, so the calculation doesn't show which way it moves a threshold.", "threshold_shift_of_all_cells_V": {"mean": -0.22, "standard_error": 0.081, "cells": 126, "mean_from_the_stack_with_no_layer": 0.052}, "r2SCAN": {"vacuum_step_hafnia_less_silica_eV": -1.585, "slab_gap_eV": 4.099, "highest_filled_state_shares": {"O": 0.95, "Si": 0.0, "Hf": 0.05, "Al": 0.0, "La": 0.0}, "lowest_empty_state_shares": {"O": 0.19, "Si": 0.0, "Hf": 0.18, "Al": 0.01, "La": 0.63}, "threshold_shift_V": -0.105, "largest_force_left_eV_per_angstrom": 0.031, "dopants": {"Al": {"effective_coordination_number": 3.93, "oxygen_bond_angstrom": 1.778, "share_of_its_oxygens_on_Si": 0.7, "share_of_its_oxygens_on_Hf": 0.3}, "La": {"effective_coordination_number": 6.82, "oxygen_bond_angstrom": 2.509, "share_of_its_oxygens_on_Si": 0.23, "share_of_its_oxygens_on_Hf": 0.62}}, "Si_O_Si_bridges": 40, "oxygens_on_one_Si": 16, "O_O_bonds": 0}, "structure_from_the_learned_potentials": {"cell_angstrom": [10.5, 10.5, 29.0], "elements": "O O O O O O O O O Si O O Si Si O Si Si Si O O O O O O O Si O O O O O Si O O O O O O O O O O Si Si Si O Si O O O Si O O O Si Si O O Si Si Si O Si O Si Si O O Si O Si Si O Hf O O O O O O O Hf Hf O O O Hf Hf O Hf O O O Hf Hf O Hf O O O Hf O O O O O O Hf O O O O Hf O O Hf O Hf Hf O O O O Hf O Hf O O O O O Hf O Hf Hf O Hf Hf O Hf O Hf O O O O Al O O Al Al O O O Al Al Al O La O O La O O", "tags": "10010001001010111010110111011000110111100011001000000010111011111011000022212112122111212112221111111212121121222111112212211211122222122122212211111111111111111111", "positions_angstrom": [[2.587, 2.49, 10.719], [7.977, 2.748, 7.076], [0.426, 9.484, 7.658], [4.868, 0.027, 13.564], [2.584, 2.646, 5.948], [4.185, 0.449, 6.409], [9.515, 9.741, 5.471], [1.57, 5.578, 10.063], [2.039, 4.202, 7.974], [7.746, 1.691, 8.271], [0.09, 9.28, 12.236], [6.371, 1.012, 7.814], [2.627, 1.202, 9.715], [0.568, 9.525, 6.031], [7.711, 4.074, 14.734], [5.376, 5.234, 9.897], [1.734, 6.267, 11.489], [9.56, 9.828, 8.446], [8.685, 0.427, 11.69], [1.297, 8.131, 5.534], [8.502, 6.14, 10.359], [4.2, 0.846, 9.657], [8.597, 4.931, 5.834], [7.992, 8.309, 11.73], [7.709, 2.263, 9.786], [0.118, 2.919, 14.735], [0.085, 3.268, 6.446], [7.377, 6.778, 15.483], [5.966, 6.615, 10.636], [8.351, 9.051, 7.69], [9.152, 0.88, 8.276], [5.559, 10.349, 7.067], [0.678, 4.453, 14.702], [2.079, 7.84, 11.209], [2.138, 6.81, 7.71], [9.755, 2.634, 16.098], [9.645, 9.237, 9.913], [7.21, 2.454, 12.286], [0.486, 6.162, 12.454], [9.245, 4.48, 8.418], [2.243, 1.184, 8.1], [7.773, 6.522, 7.785], [7.429, 6.786, 11.408], [4.238, 9.353, 12.655], [9.147, 3.828, 6.91], [1.614, 5.299, 5.651], [7.876, 2.659, 13.782], [8.038, 7.598, 5.448], [1.598, 0.23, 5.698], [6.657, 4.666, 9.045], [1.607, 3.85, 6.456], [4.051, 5.562, 8.968], [10.165, 6.702, 6.814], [6.602, 9.758, 5.927], [7.487, 1.354, 11.096], [1.216, 6.734, 6.375], [1.777, 10.458, 10.418], [4.464, 7.921, 13.321], [5.154, 10.073, 9.822], [2.69, 1.112, 6.531], [8.888, 6.962, 16.003], [2.608, 9.752, 12.826], [9.163, 9.396, 11.441], [4.553, 9.208, 11.067], [1.584, 9.349, 11.591], [8.066, 5.465, 8.966], [4.992, 4.102, 10.957], [1.501, 2.105, 14.814], [8.619, 6.443, 6.412], [5.19, 9.317, 8.299], [2.451, 5.576, 8.722], [8.099, 9.102, 6.078], [5.376, 3.814, 21.734], [3.907, 7.315, 23.122], [2.611, 2.068, 23.497], [6.403, 7.289, 18.067], [5.053, 9.064, 23.547], [9.275, 5.815, 19.492], [7.04, 3.78, 17.59], [7.906, 3.816, 21.544], [6.612, 0.313, 17.803], [6.493, 5.564, 22.025], [1.242, 2.068, 22.022], [1.488, 2.118, 19.859], [1.429, 5.202, 19.892], [4.157, 5.3, 19.693], [1.244, 9.066, 22.019], [2.692, 7.56, 16.429], [10.305, 2.064, 23.548], [2.72, 0.308, 19.456], [4.557, 1.734, 15.946], [2.612, 9.069, 23.494], [2.61, 5.57, 23.496], [3.907, 0.314, 23.124], [0.333, 5.424, 18.297], [1.628, 3.798, 17.7], [2.9, 3.803, 19.406], [9.559, 3.74, 18.153], [5.009, 5.35, 14.404], [6.739, 9.131, 19.833], [5.569, 2.127, 17.88], [2.657, 7.316, 21.537], [1.723, 0.673, 17.684], [5.052, 5.564, 23.547], [4.056, 1.904, 19.161], [7.861, 5.567, 23.501], [6.723, 2.189, 19.711], [8.117, 3.782, 19.54], [0.126, 3.817, 21.735], [9.242, 9.014, 19.57], [0.128, 7.317, 21.734], [10.305, 9.066, 23.547], [9.158, 7.316, 23.127], [9.584, 0.336, 17.834], [9.264, 1.952, 19.734], [5.386, 5.482, 18.26], [1.219, 7.135, 17.754], [0.232, 9.141, 18.001], [3.906, 3.814, 23.125], [7.907, 0.316, 21.542], [4.13, 8.986, 16.432], [7.863, 2.068, 23.502], [7.908, 7.315, 21.543], [0.192, 2.024, 18.205], [6.817, 5.447, 19.839], [6.494, 2.066, 22.027], [1.32, 9.354, 19.688], [9.034, 7.918, 17.342], [4.408, 3.79, 17.598], [2.656, 0.316, 21.538], [5.379, 0.316, 21.735], [9.159, 0.315, 23.126], [0.128, 0.316, 21.731], [1.242, 5.568, 22.021], [5.526, 9.097, 17.946], [5.053, 2.065, 23.552], [6.495, 9.066, 22.024], [8.138, 0.256, 19.4], [5.381, 7.315, 21.734], [9.157, 3.815, 23.128], [7.862, 9.068, 23.5], [8.015, 7.403, 19.408], [2.654, 3.816, 21.54], [10.304, 5.566, 23.549], [9.325, 5.493, 16.596], [1.316, 9.092, 16.188], [0.604, 6.128, 14.159], [6.952, 1.678, 14.652], [7.342, 5.976, 12.763], [8.535, 3.92, 16.493], [3.673, 3.413, 11.789], [9.499, 2.556, 13.597], [6.494, 0.182, 10.532], [3.975, 6.215, 17.013], [5.245, 1.597, 14.245], [6.768, 5.623, 14.323], [3.868, 6.343, 13.536], [2.385, 6.52, 14.671], [3.228, 3.936, 15.57], [10.008, 7.238, 14.888], [4.1, 9.47, 19.127], [2.618, 0.195, 15.316], [4.129, 2.758, 13.4], [3.004, 5.415, 12.25]]}, "structure_after_r2SCAN": {"cell_angstrom": [10.5, 10.5, 29.0], "elements": "O O O O O O O O O Si O O Si Si O Si Si Si O O O O O O O Si O O O O O Si O O O O O O O O O O Si Si Si O Si O O O Si O O O Si Si O O Si Si Si O Si O Si Si O O Si O Si Si O Hf O O O O O O O Hf Hf O O O Hf Hf O Hf O O O Hf Hf O Hf O O O Hf O O O O O O Hf O O O O Hf O O Hf O Hf Hf O O O O Hf O Hf O O O O O Hf O Hf Hf O Hf Hf O Hf O Hf O O O O Al O O Al Al O O O Al Al Al O La O O La O O", "tags": "10010001001010111010110111011000110111100011001000000010111011111011000022212112122111212112221111111212121121222111112212211211122222122122212211111111111111111111", "positions_angstrom": [[2.478, 2.467, 10.669], [7.977, 2.748, 7.076], [0.426, 9.484, 7.658], [4.751, -0.165, 13.48], [2.584, 2.646, 5.948], [4.185, 0.449, 6.409], [9.515, 9.741, 5.471], [1.455, 5.536, 9.972], [2.039, 4.202, 7.974], [7.746, 1.691, 8.271], [-0.023, 9.25, 12.245], [6.371, 1.012, 7.814], [2.555, 1.156, 9.716], [0.568, 9.525, 6.031], [7.331, 3.908, 14.629], [5.359, 5.21, 9.897], [1.519, 6.163, 11.422], [9.56, 9.828, 8.446], [8.558, 0.374, 11.698], [1.297, 8.131, 5.534], [8.48, 6.124, 10.369], [4.124, 0.776, 9.736], [8.597, 4.931, 5.834], [7.918, 8.248, 11.754], [7.647, 2.203, 9.803], [-0.244, 2.738, 14.643], [0.085, 3.268, 6.446], [6.954, 6.617, 15.35], [5.933, 6.605, 10.599], [8.351, 9.051, 7.69], [9.152, 0.88, 8.276], [5.559, 10.349, 7.067], [0.33, 4.266, 14.609], [1.877, 7.743, 11.182], [2.138, 6.81, 7.71], [9.351, 2.415, 15.972], [9.583, 9.222, 9.917], [6.87, 2.277, 12.241], [0.229, 6.013, 12.32], [9.245, 4.48, 8.418], [2.243, 1.184, 8.1], [7.773, 6.522, 7.785], [7.371, 6.731, 11.404], [4.094, 9.184, 12.589], [9.147, 3.828, 6.91], [1.614, 5.299, 5.651], [7.534, 2.494, 13.72], [8.038, 7.598, 5.448], [1.598, 0.23, 5.698], [6.657, 4.666, 9.045], [1.607, 3.85, 6.456], [4.051, 5.562, 8.968], [10.165, 6.702, 6.814], [6.602, 9.758, 5.927], [7.347, 1.249, 11.063], [1.216, 6.734, 6.375], [1.672, 10.402, 10.383], [4.237, 7.739, 13.243], [5.062, 9.983, 9.821], [2.69, 1.112, 6.531], [8.462, 6.713, 15.87], [2.478, 9.637, 12.762], [9.058, 9.355, 11.437], [4.44, 9.061, 11.008], [1.442, 9.276, 11.533], [8.066, 5.465, 8.966], [4.905, 4.104, 10.965], [1.126, 1.901, 14.714], [8.619, 6.443, 6.412], [5.19, 9.317, 8.299], [2.451, 5.576, 8.722], [8.099, 9.102, 6.078], [4.807, 3.485, 21.587], [3.337, 6.985, 22.974], [2.041, 1.738, 23.349], [5.885, 6.982, 17.934], [4.484, 8.735, 23.4], [8.735, 5.514, 19.338], [6.564, 3.451, 17.444], [7.336, 3.486, 21.397], [6.091, 0.007, 17.667], [5.923, 5.235, 21.878], [0.672, 1.738, 21.874], [0.944, 1.799, 19.718], [0.879, 4.878, 19.767], [3.585, 5.019, 19.564], [0.674, 8.737, 21.872], [2.201, 7.302, 16.337], [9.735, 1.735, 23.401], [2.195, -0.008, 19.322], [4.14, 1.474, 15.818], [2.042, 8.74, 23.347], [2.04, 5.241, 23.348], [3.337, -0.015, 22.977], [-0.166, 5.134, 18.16], [1.138, 3.53, 17.562], [2.368, 3.487, 19.27], [9.061, 3.451, 18.042], [4.685, 5.163, 14.291], [6.19, 8.822, 19.687], [5.076, 1.826, 17.763], [2.087, 6.987, 21.39], [1.192, 0.359, 17.555], [4.482, 5.234, 23.4], [3.517, 1.58, 19.005], [7.291, 5.238, 23.354], [6.179, 1.882, 19.583], [7.595, 3.481, 19.401], [-0.443, 3.488, 21.588], [8.703, 8.721, 19.441], [-0.442, 6.987, 21.587], [9.735, 8.737, 23.4], [8.588, 6.986, 22.98], [9.049, 0.045, 17.687], [8.721, 1.646, 19.591], [4.839, 5.194, 18.158], [0.717, 6.858, 17.636], [-0.272, 8.869, 17.842], [3.336, 3.484, 22.978], [7.337, -0.013, 21.395], [3.65, 8.702, 16.282], [7.293, 1.738, 23.355], [7.338, 6.986, 21.396], [-0.335, 1.719, 18.067], [6.265, 5.12, 19.708], [5.924, 1.737, 21.88], [0.775, 9.051, 19.547], [8.57, 7.66, 17.209], [3.923, 3.49, 17.503], [2.086, -0.013, 21.391], [4.809, -0.013, 21.588], [8.589, -0.015, 22.978], [-0.442, -0.013, 21.584], [0.672, 5.238, 21.874], [5.03, 8.795, 17.811], [4.483, 1.736, 23.404], [5.925, 8.736, 21.877], [7.609, -0.053, 19.26], [4.811, 6.986, 21.586], [8.587, 3.486, 22.981], [7.292, 8.739, 23.352], [7.502, 7.103, 19.276], [2.084, 3.487, 21.393], [9.734, 5.237, 23.402], [8.842, 5.236, 16.484], [0.854, 8.831, 16.045], [0.246, 5.927, 14.023], [6.645, 1.522, 14.638], [7.208, 5.851, 12.71], [8.069, 3.655, 16.384], [3.544, 3.394, 11.734], [9.152, 2.422, 13.487], [6.426, 0.047, 10.486], [3.456, 5.894, 16.856], [4.949, 1.411, 14.172], [6.426, 5.457, 14.175], [3.559, 6.209, 13.496], [2.012, 6.353, 14.532], [2.847, 3.718, 15.418], [9.615, 6.969, 14.783], [3.542, 9.13, 18.939], [2.206, -0.06, 15.205], [3.896, 2.618, 13.325], [2.763, 5.275, 12.184]]}, "run_times": ["melt and quench of 2 cells with the learned potential PET-MAD, 64 runs (164 atoms): 3,128 to 5,920 s each on 4 vCPUs (AMD EPYC).", "r²SCAN relaxation, 128 runs (164 atoms): 128 to 1,549 s each on 16 vCPUs (AMD EPYC, Intel Xeon).", "HSE06 single point, 4 runs (164 atoms): 584 to 747 s each on 16 vCPUs (Intel Xeon)."]}